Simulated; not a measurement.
{"formula": "MgNi3F8", "space_group": "R-3m", "property": "one free layer's structure and bands, and the energy to peel it off the crystal", "method": {"name": "r²SCAN+U+rVV10 (U = 2.4 eV on Ni), with HSE06 for the gap that is marked so", "program": "dft", "known_error": "Layers with moments or a Hubbard U are all but untested against measurement, and in our tests of r²SCAN+rVV10 on others its exfoliation energies lay within the wide scatter of measurements for three crystals and 35% under the one measurement for a fourth, the gaps of 11 monolayers were on average a fifth narrower than tunnelling spectra give on a substrate (which itself narrows them), and the ionisation energies of three dichalcogenides were within 0.15 eV of the usual values on a substrate, so that with the narrow gaps their affinities came out 0.4 to 0.6 eV too large, while wide-gap BN's ionisation energy was 1.5 eV too small. Those tests were all without HSE06."}, "notes": ["The layer's gap and levels depend on the Hubbard U, and on the program: in our tests on three such layers, two programs' gaps differed by 0.03 to 0.5 eV.", "The layer's values leave out spin–orbit coupling.", "The free layer keeps the order of spins that it has within the crystal, and no other was tried.", "The shortest contact between the crystal's layers is F–F.", "The layer was relaxed with about 14 Å of vacuum between its images, keeping its symmetry, and wasn't tested for distortions or unstable vibrations. Its cell is converged to about 0.3% by its stress, with any steps made between relaxations in fixed cells.", "The space group and the ground state are the bulk crystal's, as are the sizes of the errors in the later notes, though their warnings about the method hold for the layer too.", "The remaining notes are on the crystal's structure and ground state.", "In our tests on five chlorides and bromides, the gap in r²SCAN with a U was up to 1.5 eV too narrow. We have tested no fluoride, whose gap may be several eV too narrow.", "r²SCAN+U+rVV10 can choose the wrong magnetic order, or give one to a crystal that really has none."], "caution": "Some of these results are doubtful; see the notes after them.", "values": {"exfoliation_energy_meV_per_Å2": 18.9, "exfoliation_energy_meV_per_atom": 52, "layer_band_gap_eV": 5.17, "layer_gap_is_direct": null, "layer_least_direct_gap_within_one_spin_eV": 5.22, "layer_least_direct_gap_at": "M", "layer_band_gap_hse06_eV": 6.25, "layer_ionisation_energy_eV": 9.02, "layer_electron_affinity_eV": 3.85, "layer_magnetic_order": "ferromagnetic", "layer_net_moment_μB_per_formula_unit": 6.0, "layer_thickness_between_outermost_nuclei_Å": 1.96, "layer_strain_when_freed_percent": -0.9, "layer_spacing_in_the_crystal_Å": 4.09, "shortest_contact_between_layers_Å": 2.81}, "structure": {"free_layer": {"layer_group_in_its_standard_setting": "p-3m1", "cell": {"a": 6.1, "b": 6.1, "gamma": 120.0}, "columns": ["element", "x", "y", "height_Å", "moment_within_its_sphere_μB"], "atoms": [["Mg", 0.0, 0.0, 0.0, 0.0], ["Ni", 0.0, 0.5, 0.0, 1.75], ["Ni", 0.5, 0.0, 0.0, 1.75], ["Ni", 0.5, 0.5, 0.0, 1.75], ["F", 0.6667, 0.3333, -0.982, 0.1], ["F", 0.1654, 0.3308, -0.966, 0.06], ["F", 0.1654, 0.8346, -0.966, 0.06], ["F", 0.6692, 0.8346, -0.966, 0.06], ["F", 0.3308, 0.1654, 0.966, 0.06], ["F", 0.8346, 0.1654, 0.966, 0.06], ["F", 0.8346, 0.6692, 0.966, 0.06], ["F", 0.3333, 0.6667, 0.982, 0.1]], "relaxed_in": "r²SCAN+U+rVV10 (U = 2.4 eV on Ni)"}, "bulk_crystal": {"cell": {"a": 6.156, "c": 12.263}, "sites": [["Mg", "3a", 0, 0, 0], ["Ni", "9e", 0.5, 0, 0], ["F", "6c", 0, 0, 0.2547], ["F", "18h", 0.1657, 0.8343, 0.0769]], "relaxed_in": "r²SCAN+U+rVV10 (U = 2.4 eV on Ni)", "starting_structure": "a calculated one from the Alexandria database"}}, "ground_state": {"method": "r²SCAN+U+rVV10", "program": "dft", "energy_above_hull_meV_per_atom": 106, "magnetic_order": "ferromagnetic", "kind_of_order_is_decided_in_this_method": false}, "notes_on_the_results": {"notes": ["The layer's gap comes out indirect, with its valence top at Γ and its conduction bottom at M, but by under 0.1 eV, too little for the method to settle.", "In HSE06, by the DFT code, at the same positions and without spin–orbit coupling, the layer's gap is 6.25 eV. The crystal's gap in HSE06 is 6.07 eV.", "The remaining notes are on the crystal's structure and ground state.", "The magnetic order is undecided, since the lowest states are too close to rank with confidence.", "The gap depends on the order: in r²SCAN+U+rVV10 and on the same k-points, another state, with opposed spins and no net moment, has a gap that is 0.16 eV wider."]}, "run_times": {"this_property": ["r²SCAN+U+rVV10 single point, 9 runs (12 atoms, spin-polarised): from 12 s to 27 s (both of those: 112 k-points) on 4 vCPUs (AMD EPYC), summing to 2.9 min.", "r²SCAN+U+rVV10 single point (12 atoms, 112 k-points, spin-polarised): 9 s on 16 vCPUs (AMD EPYC).", "r²SCAN+U+rVV10 relaxation in a fixed cell, 3 runs (12 atoms, 16 k-points, spin-polarised, cell with vacuum, 5 steps): 9 to 12 s each on 16 vCPUs (AMD EPYC), summing to 31 s.", "r²SCAN+U+rVV10 single point with band energies, 2 runs (12 atoms, 16 k-points, spin-polarised, cell with vacuum): 13 s (bands at 34 k-points) and 15 s (bands at 33 k-points) on 16 vCPUs (AMD EPYC).", "HSE06 single point with band energies, 2 runs (12 atoms, spin-polarised): 24 s (50 k-points, bands at 3 k-points) and 30 s (9 k-points, bands at 4 k-points, cell with vacuum) on 16 vCPUs (AMD EPYC).", "Together these used 44 vCPU-minutes."]}}